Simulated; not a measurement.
{"formula": "Pr2SnI2", "space_group": "P-3m1", "property": "band gap", "method": {"name": "HSE06, without phonons or spin–orbit coupling", "program": "our DFT code", "known_error": "We have no test on a narrow gap among heavy atoms with 4f electrons in the core, and in our tests on 56 compounds of Tl, Pb or Bi, HSE06 without spin–orbit coupling missed the measured gap by 0.5 eV on average, and was usually too wide."}, "notes": ["Spin–orbit coupling, which is left out, may narrow or close this gap.", "In our tests on 207 iodides, it took 0.2 eV off the gap in the median, and up to 0.5.", "Real 4f levels can lie within the gap, and absorb light below it.", "The gap with spin–orbit coupling isn't calculated, since our PAW files with 4f electrons in the core are only scalar-relativistic.", "The remaining notes are on the crystal's structure and ground state.", "Pr is calculated as trivalent, with its 4f electrons held in the core, so their moment and levels are left out. Its PAW file is pslibrary's, regenerated with an added f projector that was set by agreement with VASP."], "caution": "The crystal's structure or ground state is in some doubt; see the notes after the results.", "structure": {"cell": {"a": 4.528, "c": 10.888}, "sites": [["Pr", "2d", "1/3", "2/3", 0.1637], ["Sn", "1a", 0, 0, 0], ["I", "2d", "1/3", "2/3", 0.655]], "relaxed_in": "r²SCAN+rVV10", "starting_structure": "a calculated one from the Alexandria database"}, "values": {"band_gap_eV": 0.18, "gap_type": "indirect", "valence_top_at": "Γ", "conduction_bottom_at": "M", "least_direct_gap_eV": 0.57, "least_direct_gap_at": "M", "band_gap_with_spin_orbit_eV": null}, "ground_state": {"method": "r²SCAN+rVV10", "program": "our DFT code", "energy_above_hull_meV_per_atom": 0, "band_gap_eV": 0.05, "magnetic_order_without_4f_moments": "none"}, "notes_on_the_results": {"notes": ["The remaining notes are on the crystal's structure and ground state.", "A further run in VASP shows that spin–orbit coupling may open, close or invert a gap in the ground state."]}, "run_times": {"this_property": ["Our DFT code, HSE06 single point with band energies, 2 runs (5 atoms, 72 k-points): 26 s (bands at 1 k-point) and 57 s (bands at 5 k-points) on 16 vCPUs (Intel Xeon)."]}}